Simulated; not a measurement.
{"formula": "CdO", "space_group": "P6_3mc", "property": "Seebeck coefficient against doping and temperature", "of": {"carriers": "holes"}, "method": {"name": "Boltzmann equation at a constant relaxation time, on HSE06's bands with spin–orbit coupling, as our own script fitted them to its levels and r²SCAN's", "program": "The DFT code and BoltzTraP2 26.3.1", "known_error": "In our tests on 16 doped crystals with gaps under 1 eV in r²SCAN, it missed 66 measured coefficients by 20 μV/K in the median, and nine in ten by under 70."}, "notes": ["BoltzTraP2 interpolated the bands from 176 k-points that symmetry leaves distinct, and misses further points near the edges by about 1 meV.", "Each mass is that of one parabolic band with as many holes and the same conductivity or Seebeck coefficient.", "The values without an axis are for grains of all orientations side by side.", "While one sign of carrier conducts, the coefficient depends on how the relaxation time changes with energy, and not on its length. The second set of values has scattering in proportion to the density of states, which in doped crystals missed measurements by more, nearly always falling short, and sometimes had the wrong sign.", "Doping only moves the Fermi level in the static crystal's bands, which is crude at 10²¹ per cm³. Phonon drag and polarons are left out, and whether the crystal can be so doped or so heated isn't calculated.", "The remaining notes are on the crystal's structure and ground state.", "The gap of an oxide of Zn, Cd, In or tetravalent Sn in r²SCAN is often half the real one."], "caution": "Some of these results are doubtful; see the notes after them.", "structure": {"cell": {"a": 3.652, "c": 5.626}, "sites": [["Cd", "2b", "1/3", "2/3", 0], ["O", "2b", "1/3", "2/3", 0.3947]], "relaxed_in": "r²SCAN", "starting_structure": "a calculated one from the Open Quantum Materials Database"}, "values": {"net_doping_per_cm3": [1e+18, 1e+19, 1e+20, 1e+21], "seebeck_coefficient_microvolt_per_K": {"300 K": [605, 408, 223, 78], "600 K": [710, 512, 317, 144], "900 K": [718, 574, 378, 195]}, "seebeck_coefficient_with_scattering_by_density_of_states_microvolt_per_K": {"300 K": [498, 306, 150, 39], "600 K": [627, 430, 241, 84], "900 K": [-307, 466, 300, 126]}, "seebeck_coefficient_by_axis_microvolt_per_K": {"a": {"300 K": [600, 404, 219, 74], "600 K": [704, 506, 311, 140], "900 K": [718, 569, 373, 192]}, "c": {"300 K": [626, 429, 241, 91], "600 K": [730, 532, 336, 156], "900 K": [719, 589, 393, 205]}}, "conductivity_over_relaxation_time_1e18_per_ohm_m_s": {"300 K": [0.017, 0.17, 1.7, 16], "600 K": [0.016, 0.16, 1.6, 15], "900 K": [0.016, 0.15, 1.5, 14]}, "conductivity_over_relaxation_time_by_axis_1e18_per_ohm_m_s": {"a": {"300 K": [0.021, 0.21, 2.1, 18], "600 K": [0.019, 0.19, 1.9, 17], "900 K": [0.018, 0.17, 1.7, 16]}, "c": {"300 K": [0.0099, 0.099, 1.0, 12], "600 K": [0.011, 0.11, 1.1, 12], "900 K": [0.012, 0.11, 1.1, 11]}}, "undoped_seebeck_coefficient_microvolt_per_K": {"600 K": -741, "900 K": -488}, "undoped_seebeck_coefficient_with_scattering_by_density_of_states_microvolt_per_K": {"600 K": -904, "900 K": -591}, "undoped_seebeck_coefficient_by_axis_microvolt_per_K": {"a": {"600 K": -717, "900 K": -474}, "c": {"600 K": -799, "900 K": -521}}, "undoped_conductivity_over_relaxation_time_1e18_per_ohm_m_s": {"600 K": 0.00014, "900 K": 0.0092}, "undoped_conductivity_over_relaxation_time_by_axis_1e18_per_ohm_m_s": {"a": {"600 K": 0.00014, "900 K": 0.0096}, "c": {"600 K": 0.00012, "900 K": 0.0084}}, "undoped_carriers_of_each_sign_per_cm3": {"600 K": 840000000000000.0, "900 K": 6.1e+16}, "fermi_level_below_the_valence_band_top_eV": {"300 K": [-0.1, -0.04, 0.02, 0.15], "600 K": [-0.28, -0.16, -0.04, 0.13], "900 K": [-0.48, -0.3, -0.12, 0.09]}, "conductivity_mass_in_electron_masses": {"300 K": [1.6, 1.6, 1.6, 1.7], "600 K": [1.7, 1.7, 1.7, 1.8], "900 K": [1.9, 1.9, 1.9, 2.0]}, "seebeck_mass_in_electron_masses": {"300 K": [2.4, 2.4, 2.5, 2.7], "600 K": [2.7, 2.7, 2.7, 2.9], "900 K": [2.9, 2.9, 2.9, 3.1]}, "highest_power_factor_over_relaxation_time_1e10_W_per_m_K2_s": {"300 K": 11, "600 K": 32, "900 K": 55}, "doping_at_that_power_factor_per_cm3": {"300 K": 4e+20, "600 K": 1e+21, "900 K": 1e+21}, "seebeck_coefficient_at_that_power_factor_microvolt_per_K": {"300 K": 127, "600 K": 144, "900 K": 195}, "gap_of_these_bands_eV": 1.1}, "ground_state": {"method": "r²SCAN", "program": "dft", "energy_above_hull_meV_per_atom": 78, "magnetic_order": "none"}, "notes_on_the_results": {"notes": ["The bands are r²SCAN's, corrected by a fit to HSE06's own levels at 74 k-points. Near the edges the fit misses a point that is left out of it by about 5 meV, on average.", "The bands have a gap of 1.10 eV, against a gap of 0.15 eV in r²SCAN with spin–orbit coupling.", "Within 0.3 eV of their top, the valence bands have maxima at Γ (one valley), at Γ (one valley, 0.04 eV lower) and at a point near k = (0.03, 0.01, 0) (one valley, 0.17 eV lower). Here k is in the reciprocal axes of the conventional cell. Valleys with a barrier of under 15 meV between them count as one.", "The undoped crystal's own electrons and holes change the coefficient by 10 μV/K or more up to 10¹⁸ per cm³ at 900 K, and the second set's often at heavier doping and lower temperature too. Those values hang on the gap, and on giving electrons and holes the same relaxation time.", "The undoped values hang on the gap, and the coefficient above all on the assumption that electrons and holes have the same relaxation time. At 600 and 900 K they hold only for a perfect crystal, since a real one's defects can outnumber so few carriers. At 600 K the coefficient can be tens of μV/K off, since the sums count no state over 18 kT from the Fermi level. At 300 K the gap is too wide for the sums to give them.", "The highest power factor is sought among the dopings of 10¹⁷ to 10²¹ per cm³ that give the coefficient the carriers' own sign, and leave the Fermi level within 0.5 eV of the gap. At 600 and 900 K it is still rising at one of those limits.", "The remaining notes are on the crystal's structure and ground state.", "The crystal's relaxation began in space group Cmc2_1 with 4 atoms in the primitive cell, and ended within 0.03 Å of the higher symmetry of space group P6_3mc.", "Started from a learned potential's guess instead, DFT relaxes the crystal into another form, with space group P6_3/mmc and 15.32 Å³ per atom, which is 30 meV per atom lower.", "The crystal lies 78 meV per atom above another structure of this formula, a measured one (COD 9006671) in space group Fm-3m."]}, "run_times": {"this_property": ["r²SCAN+SOC single point with band energies (4 atoms, 288 k-points, bands at 111 k-points): 10 s on 16 vCPUs (AMD EPYC).", "r²SCAN+SOC single point with band energies, 6 runs (4 atoms, 288 k-points): from 12 s (bands at 14 k-points) to 16 s (bands at 36 k-points) on 4 vCPUs (Intel Xeon), summing to 82 s.", "Gaussian-process model of a hybrid's correction to the bands, 3 runs: 1 to 2 s each on 4 vCPUs (Intel Xeon), summing to 4 s.", "HSE06+SOC single point with band energies, 2 runs (4 atoms, 108 k-points, light settings): 50 s (bands at 20 k-points) and 57 s (bands at 28 k-points) on 16 vCPUs (AMD EPYC).", "BoltzTraP2, band interpolation and Boltzmann transport (4 atoms, 12 bands, 176 irreducible k-points): 41 s on 4 vCPUs (Intel Xeon).", "BoltzTraP2, band interpolation and search for valleys (4 atoms, 12 bands, 176 irreducible k-points): 45 s on 4 vCPUs (Intel Xeon).", "Together these used 43 vCPU-minutes."]}}